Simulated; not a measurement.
{"formula": "Pa2SeCl8", "space_group": "C2/m", "property": "spin–orbit splittings at the band edges", "method": {"name": "r²SCAN with spin–orbit coupling", "program": "dft", "known_error": "In our tests on 11 semiconductors with no atom heavier than tellurium, r²SCAN's split-off energies were typically 5% under the measured ones (in Carrier and Wei, arXiv:cond-mat/0403409), while its gaps are usually too narrow, and its spin splittings have had only one test against measurement (Sakano et al., arXiv:1205.3005)."}, "notes": ["The bands, and so the gap, were made self-consistent with spin–orbit coupling, with no atom moved.", "The crystal has an inversion, which with time reversal keeps every level twofold, so no band's spins are split.", "Coordinates of k are in the reciprocal axes of the conventional cell.", "The remaining notes are on the crystal's structure and ground state.", "Few compounds of Pa have been made, so a missing competing phase is likelier than usual.", "Where empty 5f levels set the gap, that in r²SCAN+rVV10 can be far narrower than a hybrid functional's, and we haven't tested it against measurement.", "With spin–orbit coupling a gap in r²SCAN+rVV10 is usually too narrow, so it needn't be nearer the real one than the gap without."], "caution": "The crystal's structure or ground state is in some doubt; see the notes after the results.", "values": {"r²SCAN_gap_without_the_coupling_eV": 1.79, "r²SCAN_gap_with_the_coupling_eV": 1.51, "valence_top_at": "zone-boundary point k = (0, 1, 0.5)", "conduction_bottom_at": "zone-boundary point k = (0, 1, 0)", "valence_spin_splitting_meV": 0, "valence_spin_splitting_coefficient_α_eV_Å": 0, "conduction_spin_splitting_meV": 0, "conduction_spin_splitting_coefficient_α_eV_Å": 0}, "structure": {"cell": {"a": 7.519, "b": 11.302, "c": 8.804, "beta": 96.13}, "sites": [["Pa", "4i", 0.1298, 0, 0.7264], ["Se", "2a", 0, 0, 0], ["Cl", "4i", 0.204, 0, 0.4298], ["Cl", "4i", 0.4557, 0, 0.8088], ["Cl", "8j", 0.1242, 0.2202, 0.7089]], "relaxed_in": "r²SCAN+rVV10", "starting_structure": "a calculated one from the Alexandria database"}, "ground_state": {"method": "r²SCAN+rVV10", "program": "dft", "energy_above_hull_meV_per_atom": 88, "magnetic_order": "none"}, "notes_on_the_results": {"notes": ["Without the coupling, the conduction edge at the zone-boundary point k = (0.5, 0.5, 0) has three levels within 99 meV. With it, the second pair of levels there lies 149 meV higher than the first, and the third 191 meV higher. The closest fit to one threefold level has a split-off energy of 153 meV. That doesn't count as a value, since they may be unrelated f levels of Pa.", "Without the coupling, the valence edge isn't a threefold level that lies clear of the other bands, so it gets no split-off energy.", "The remaining notes are on the crystal's structure and ground state.", "The crystal's relaxation moved far from the starting structure."]}, "run_times": {"this_property": ["r²SCAN single point, 2 runs (11 atoms): 15 s (24 k-points) and 36 s (120 k-points) on 4 vCPUs (Intel Xeon).", "r²SCAN single point with band energies (11 atoms, 24 k-points, bands at 76 k-points): 10 s on 16 vCPUs (Intel Xeon).", "r²SCAN single point with band energies (11 atoms, 24 k-points, bands at 38 k-points): 33 s on 4 vCPUs (Intel Xeon).", "r²SCAN+SOC single point with band energies (11 atoms, 24 k-points, with a search for the band edges over many further k-points): 22 s on 16 vCPUs (Intel Xeon).", "Together these used 14 vCPU-minutes."]}}